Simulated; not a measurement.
{"formula": "Y3CuGeSe7", "space_group": "P6_3", "property": "point defect", "of": {"defect": "N on Se's site", "site": ["Se", "6c", 0.0938, 0.5724, 0.7456]}, "method": {"name": "DD-RSH-CAM supercell at one k-point, with the atoms held where r²SCAN left them after a search in PBEsol, and corrected for its size", "program": "VASP 6.6.1, with our DFT code for the band gap and the permittivities, and pydefect 0.10.1 for the correction", "known_error": "Four deep acceptors' levels were 0.4 to 1.2 eV deeper than measured."}, "notes": ["Only the nearest neighbours are listed, so longer bonds may be left out.", "The remaining notes are on the crystal's structure and ground state.", "r²SCAN puts Cu's and Ag's filled d levels too high, so such a compound's gap is typically 0.6 to 1.1 eV too narrow, and can close."], "caution": "Some of these results are doubtful; see the notes after them.", "structure": {"cell": {"a": 10.267, "c": 6.18}, "sites": [["Y", "6c", 0.1406, 0.3573, 0], ["Cu", "2a", 0, 0, 0.4282], ["Ge", "2b", "1/3", "2/3", 0.5832], ["Se", "2b", "1/3", "2/3", 0.2038], ["Se", "6c", 0.0938, 0.5724, 0.7456], ["Se", "6c", 0.1064, 0.2615, 0.4491]], "relaxed_in": "r²SCAN", "starting_structure": "a calculated one from the Materials Project"}, "values": {"host_band_gap_eV": 2.32, "stable_charges": null, "transition_levels": [{"charges": "+3/0", "above_valence_band_eV": null, "below_conduction_band_eV": null}, {"charges": "0/-1", "above_valence_band_eV": 0.56, "below_conduction_band_eV": 1.76}]}, "ground_state": {"method": "r²SCAN", "program": "our DFT code", "energy_above_hull_meV_per_atom": 9, "magnetic_order": "none"}, "notes_on_the_results": {"notes": ["Charges from +3 to −1 were calculated, in a supercell of 48 atoms whose images lie 10.3 Å apart. There, at one mean-value k-point, away from Γ, VASP relaxed 19 defect structures with PBEsol, and then, with r²SCAN, the best at each charge that the defect held. A relaxation stops, often at its first step in the second functional, once it is predicted to gain under 4 meV more in the first or 8 meV in the second, and that gain is counted. One that runs out of steps may have up to 50 meV left. The size correction (after Kumagai and Oba) uses a static permittivity of 16.2 to 16.9 by axis. Of three sites it is on the one that is lowest at a charge of −1, by 0.07 and 0.20 eV in PBEsol. Its other charges were started only there, and on another site its levels may differ.", "VASP then ran DD-RSH-CAM on five of the defect's structures and on the perfect cell, with the atoms held. Those are the states that were stable in r²SCAN or might become so, and the hybrid hasn't tested any other charge. The valence-band top is the perfect cell's highest level, moved by r²SCAN's step from its k-point to the true top, and the gap of 2.3 eV is DD-RSH-CAM's by our DFT code. DD-RSH-CAM's share of exact exchange falls from 100% at short range to 12% at long range, which is the inverse of the crystal's electronic permittivity, and is half way between at 0.4 Å. In our tests DD-RSH-CAM gives Cu₂O its measured gap, but makes those of CuCl, CuBr and CuI 0.5 to 0.8 eV too wide.", "As the Fermi level rises through the gap, the defect's charge seems to go from +3 to 0, then −1. (+3/0) isn't settled: at a charge of +2, its electron might trap itself in so polar a crystal, and no distortion that would trap it was calculated. Whatever that state's energy, the charges +3 and +1 cross 0.77 eV above the valence-band top and 1.55 eV below the conduction-band bottom. The charge of 0 may not be stable at all, since the state at a charge of +2 may lie lower. (0/−1) lies 0.56 eV above the valence-band top and 1.76 eV below the conduction-band bottom.", "Counting from the valence-band top, the study from r²SCAN's energies, in HSE06's gap of 2.1 eV, has (0/−1) at 0.30 eV. That puts (0/−1) 1.76 eV below HSE06's conduction-band bottom. That study's energy at a charge of 0 isn't plain r²SCAN's, whose self-interaction tends to spread a carrier. The trapped hole's energy is taken from its orbital, as calculated in the same structure without that carrier.", "At a charge of −1, it has 1 Ge at 1.86 Å and 3 Y at 2.21 to 2.82 Å, where Se had 1 Ge at 2.37 Å and 3 Y at 2.94 to 3.22 Å, and lies 0.4 Å off the site, and one Y atom has moved 1.3 Å towards the defect's site. At a charge of 0, with one unpaired electron and 79% of the atoms' spin on one Cu, it has 1 Ge at 1.86 Å and 3 Y at 2.18 to 2.87 Å, where Se had 1 Ge at 2.37 Å and 3 Y at 2.94 to 3.22 Å, and lies 0.4 Å off the site, and one Y atom has moved 1.3 Å towards the defect's site. At a charge of +3, it has 2 Se at 1.98 to 2.01 Å and 2 Y at 2.43 Å, where Se had 1 Ge at 2.37 Å and 3 Y at 2.94 to 3.22 Å (of which 1 Y is now 4.84 Å away and 1 Ge is now 4.29 Å away), and lies 1.9 Å off the site, and one Ge atom has moved 1.1 Å away from the defect's site.", "At a charge of +3, DD-RSH-CAM leaves a force of 0.7 eV/Å, net of any in the perfect cell, on an atom, so that state might gain up to some tenths of an eV by relaxing.", "These further numbers aren't settled. By DD-RSH-CAM's own states, at +3, +1, 0 and −1, (+3/0) lies 0.17 eV above the valence-band top.", "No starting structure put a second hole into the first one's distortion, so a state with two may lie lower than any here, which would deepen its level or add one."]}, "run_times": {"this_property": ["Our DFT code, r²SCAN DFPT permittivity and Born charges with their ground state (24 atoms, 45 k-points, further k-points of its own for the field's response): 85 s on 16 vCPUs (AMD EPYC).", "Our DFT code, RPA@r²SCAN dielectric matrix at one q-point with its ground state (24 atoms, 2 k-points, 2,353 empty bands, 100 eV screening cutoff): 2.2 min on 16 vCPUs (AMD EPYC).", "Our DFT code, DD-RSH-CAM single point (24 atoms, 45 k-points): 4.0 min on 32 vCPUs (AMD EPYC).", "Our DFT code, DD-RSH-CAM's screened stand-in single point with band energies (24 atoms, 45 k-points, bands at 2 k-points): 5.5 min on 32 vCPUs (AMD EPYC).", "Our DFT code, r²SCAN single point (24 atoms, 36 k-points): 33 s on 4 vCPUs (AMD EPYC).", "Our DFT code, HSE06 single point with band energies (24 atoms, 45 k-points, bands at 2 k-points): 3.8 min on 32 vCPUs (AMD EPYC).", "Our DFT code, r²SCAN single point with band energies (24 atoms, 45 k-points, bands at 4 k-points): 33 s on 4 vCPUs (AMD EPYC).", "Our DFT code, r²SCAN DFPT Γ-point phonons, permittivity and Born charges with their ground state (24 atoms, 45 k-points, further k-points of its own for the field's response): 3.3 min on 16 vCPUs (AMD EPYC).", "pydefect, finite-size charge corrections, 33 runs: 2 to 3 s each on 4 vCPUs, summing to 69 s.", "Its runs, timed or not, include those on the perfect crystal, and the semilocal search for the defect's structures."]}}